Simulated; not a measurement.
{"formula": "Ce(TeO3)2", "space_group": "P2_1/c", "property": "refractive index and optical absorption", "method": {"name": "r²SCAN by independent particles, moved to HSE06's gap, without excitons, local fields, phonons or spin–orbit coupling", "program": "dft", "known_error": "In our tests on 54 crystals with direct gaps over 1.2 eV, it missed the refractive index measured below the gap by 3% on average, while Abbe numbers were about a quarter too high, and absorption near the edge was often only half the measured."}, "notes": ["If p, d or f levels of Te form a band edge, spin–orbit coupling mixes them, which can brighten a weak or forbidden transition, though not one that parity forbids, and can shrink the spread between polarisations. r²SCAN misplaces the f levels of Ce, so the transitions from or to them are unreliable.", "The onsets share the error of HSE06's gap. In our three tests on gaps that end in an empty f level, HSE06 without spin–orbit coupling lay 0 to 1.1 eV above the measured optical gap.", "The remaining notes are on the crystal's structure and ground state.", "The gap in r²SCAN is typically 20 to 30% too narrow, by our tests.", "With spin–orbit coupling a gap in r²SCAN is usually too narrow, so it needn't be nearer the real one than the gap without."], "caution": "Some of these results are doubtful; see the notes after them.", "values": {"refractive_index_at_long_wavelengths": 2.21, "electronic_permittivity": 4.89, "refractive_index_at_589_nm": 2.37, "refractive_index_at_589_nm_by_polarisation": {"nearly perpendicular to the ab plane": 2.32, "along b": 2.38, "at 5° from a": 2.4}, "birefringence_at_long_wavelengths": 0.073, "birefringence_at_589_nm": 0.083, "abbe_number": null, "onset_of_direct_absorption_at_1_per_μm_eV": 2.81, "onset_above_band_gap_eV": 0.08, "onset_of_direct_absorption_at_10_per_μm_eV": 2.97, "direct_absorption_at_589_nm_per_μm": 0, "efficiency_of_an_ideal_solar_cell_0.5_μm_thick_by_direct_absorption_percent": 6.9}, "structure": {"cell": {"a": 7.077, "b": 11.184, "c": 8.532, "beta": 124.44}, "sites": [["Ce", "4e", 0.2443, 0.0915, 0.003], ["Te", "4e", 0.2264, 0.0783, 0.4585], ["Te", "4e", 0.3057, 0.7236, 0.5679], ["O", "4e", 0.0305, 0.0204, 0.707], ["O", "4e", 0.0632, 0.2227, 0.3841], ["O", "4e", 0.1133, 0.597, 0.5443], ["O", "4e", 0.3544, 0.0981, 0.3161], ["O", "4e", 0.4714, 0.7517, 0.3311], ["O", "4e", 0.5002, 0.5991, 0.5873]], "relaxed_in": "r²SCAN", "starting_structure": "a measured one from the Crystallography Open Database"}, "ground_state": {"method": "r²SCAN", "program": "dft", "energy_above_hull_meV_per_atom": 0, "magnetic_order": "none"}, "notes_on_the_results": {"notes": ["Every transition is moved up by 1.16 eV, which makes the least direct gap 2.74 eV, as in HSE06. That is also its band gap.", "The transition across r²SCAN's least direct gap, at Γ, is forbidden or nearly so: its Kane energy 2|p|²/m is under 0.01 eV. No transition at that point up to 3.0 eV higher has a mean Kane energy of 1 eV.", "Some polarisation reaches 1 per μm at 2.79 eV, and at 2.90 eV all of them do, a spread of 0.11 eV. The first polarisation lies along b and the last nearly perpendicular to the ab plane, 90° apart.", "Up to 10 eV, the mean ε₂, smoothed by 0.1 eV, has peaks of 4.0 at 3.5 eV, 5.2 at 7.0 eV, 5.0 at 7.6 eV and 4.4 at 9.6 eV.", "The mean index rises by 0.1847 from 656 to 486 nm, for an Abbe number of 7.4, which doesn't count, since the crystal absorbs at or near those wavelengths.", "Sunlight (AM1.5G) offers 3.7 mA/cm² above the band gap of 2.74 eV, of which a film 500 nm thick on a mirror, with no reflection at its front, absorbs 3.1. With only the radiative loss of a perfect absorber with that gap, a film's efficiency would be 6.9%.", "Spin–orbit coupling, which is left out, narrows the least direct gap by 0.13 eV, and may move the onsets by as much.", "The remaining notes are on the crystal's structure and ground state.", "The ground state's band edges weren't searched for again with spin–orbit coupling, so its gap with that may be too wide."]}, "run_times": {"this_property": ["HSE06 single point with band energies (36 atoms, 18 k-points, bands at 6 k-points): 5.4 min on 32 vCPUs (AMD EPYC).", "r²SCAN single point with independent-particle optics (36 atoms, 32 k-points, 323 bands, k·p interpolation between the k-points): 75 s on 16 vCPUs (AMD EPYC).", "r²SCAN single point with independent-particle optics (36 atoms, 32 k-points, 1 k-point for the optics, 101 empty bands): 40 s on 16 vCPUs (AMD EPYC).", "Together these used 3.4 vCPU-hours."]}}